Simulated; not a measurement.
{"formula": "TlMnAlF6", "space_group": "P312", "property": "magnetic ground state among collinear orders", "method": {"name": "r²SCAN+U (U = 1.7 eV on Mn)", "program": "dft", "known_error": "On oxides and halides with a U in our tests, it told rightly whether a magnet has a net moment or is an antiferromagnet in 158 of 184, missed measured ordered moments by 0.3 μB on average, and gave an order to 10 of 11 that really have none. Its competing phases and elements may have used any of our builds. Put on one zero, their energies agreed within 0.13 meV per atom in nine of ten, but about one magnetic run in fifty ended in another state."}, "notes": ["The moments are spins alone, and a site's is that within a sphere whose radius is about 0.4 of its atom's shortest bond.", "The values with spin–orbit coupling rest on a further run, with no atom moved and the spins started along c. All the others leave it out.", "In our tests on five chlorides and bromides, the gap in r²SCAN with a U was up to 1.5 eV too narrow. We have tested no fluoride, whose gap may be several eV too narrow.", "With spin–orbit coupling a gap in r²SCAN+U is usually too narrow, so it needn't be nearer the real one than the gap without."], "caution": "Some of these results are doubtful; see the notes after them.", "structure": {"cell": {"a": 5.344, "c": 5.908}, "sites": [["Tl", "1a", 0, 0, 0], ["Mn", "1d", "1/3", "2/3", 0.5], ["Al", "1f", "2/3", "1/3", 0.5], ["F", "6l", 0.4002, 0.0423, 0.6752]], "relaxed_in": "r²SCAN+U (U = 1.7 eV on Mn)", "starting_structure": "a calculated one from the Alexandria database"}, "values": {"magnetic_order": "ferromagnetic", "kind_of_order_is_decided_in_this_method": false, "net_moment_μB_per_formula_unit": 5.0, "magnetisation_T": 0.4, "site_moments_μB": {"Mn": 4.28}, "with_spin_orbit": {"sizes_of_spin_moments_μB": {"Mn": 4.27}, "net_spin_moment_μB_per_formula_unit": 5.0}, "without_it_on_the_same_k_points": {"sizes_of_spin_moments_μB": {"Mn": 4.28}, "net_spin_moment_μB_per_formula_unit": 5.0}}, "ground_state": {"method": "r²SCAN+U", "program": "dft", "energy_above_hull_meV_per_atom": 31}, "notes_on_the_results": {"notes": ["The lowest orders that were compared lie within 1 meV per magnetic atom of each other, so in this method the crystal would order only below about 10 K, if at all, unless other pairs of spins couple more strongly.", "The crystal lies 31 meV per atom above another structure of this formula, one built by analogy with a form of CsMnAlF₆, in space group Imma.", "The magnetic order is undecided, since the lowest states are too close to rank with confidence. One of them has opposed spins and no net moment, and the values are for another.", "This is the lowest state found from four collinear starts. With the full k-points, and relaxed only where that promised a gain, the best other state, in which the share of Mn–Mn pairs that are opposed is none at 5.34 Å and all at 5.91 Å, lies within 0.1 meV per Mn of it. The gap depends on the order: in r²SCAN+U and on the same k-points, another state, with opposed spins and no net moment, has a gap that is 0.07 eV wider."]}}